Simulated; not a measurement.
{"property": "XPS core-level shifts at a defect", "host": "wurtzite GaN", "formula": "GaN", "space_group": "P6_3mc", "defect": "Hg on a site of Ga", "symbol": "Hg_Ga(-1)", "charge": -1, "series": ["Core-level shifts of the host's atoms around a guest on a site of Ga in wurtzite GaN"], "method": "Every value is calculated by DFT, and not measured, in the plane-wave PAW program VASP 6.6.1. The cell has 156 sites, on a lattice from r²SCAN in our DFT code, with one mean-value k-point, a cutoff of 410 eV, a finer grid for the density than usual and the PAW files Ga_d_GW, Hg and N. The start is the lowest state of this charge in an earlier search of many sites, shapes and spins, in r²SCAN and HSE06. Its relaxation is in the meta-GGA r²SCAN, as a closed shell. That state's bonds, charges and core levels are used to choose at most three atoms, within 5.5 Å of the defect. On that structure, r²SCAN, the screened hybrid HSE06 and the GGA PBEsol give each one's binding energy as the difference of two total energies (ΔSCF), without and with a whole core hole. Its electron leaves the cell, the valence electrons relax, and the atoms and the other core electrons are held. The hole has no spin, and there is no spin–orbit coupling. Such an energy holds a constant of the PAW file, so only its shift is given, from a reference in the same supercell. Our own code aligns each cell with the perfect one by its far atoms' core levels, and takes out the potential of a charged defect's images, as Kumagai and Oba's point charges (Phys. Rev. B 89, 195205) in the crystal's calculated static permittivity. Bader charges are from critic2, with the smooth valence density summed in the whole density's basins, so they can differ from all-electron ones. The warm-ups start from neutral atoms' density, which in a charged cell draws a harmless warning from VASP's mixer (BRMIX).", "definitions": "A positive shift is to a higher binding energy. It's that between two peaks of one sample, with one Fermi level, in the limit of few defects. A defect that moves the Fermi level also moves all the peaks together, which isn't counted. A charged defect's own potential is counted, with no screening by free carriers or by a nearby defect of the other sign. The initial-state part is from the Kohn–Sham core level in the ground state, and the screening part is the rest, which is negative where the electrons screen the hole better than at the reference. The final state is the one that an SCF with a closed shell reached, and there are no satellites, widths or intensities. Few atoms lie beside a dilute defect, so a shift doesn't show that its peak could be seen. A small v is a vacancy.", "lab_check": "This method missed its lab check, whose mark was a mean miss of 25%. On 36 shifts of a host's atom with one or two known bonds changed, r²SCAN's mean miss was 0.63 eV, or 56% of the measured shifts' mean size (59% in HSE06 and 52% in PBEsol). Of the 34 that were measured at 0.3 eV or more, it gave 33 the right sign and 1 almost no shift, but it gave the smaller shift of Si–H in silicon the wrong sign. All are lines of O, C, Si, Ge or As, so no metal's line was checked, and none was measured at a lone defect in a bulk crystal. They are of the same bond at a surface, at an interface or in a film, where its strain, screening and charge differ. Our shift was too large in 13 of the 14 where our defect was charged (mostly O–H), and too small in 15 of the 22 where it was neutral. On 6 shifts between two forms of a guest, mostly in heavily doped or implanted samples, r²SCAN's mean miss was 2.55 eV (89%), with every sign right. Most of that miss is from two shifts in SiO₂ between forms of opposite charge, which it made about 2.5 times too large.", "known_error": "In our tests in r²SCAN, a cell about twice as large moved 35 shifts at 16 charged defects by a mean 0.02 eV (1.5% of their mean size) and at most 0.08, and 12 shifts at 6 neutral ones by a mean 0.04 eV (6%) and at most 0.15, at a deep defect in silicon. A cutoff of 600 eV with harder PAW files for the light elements moved 20 shifts by a mean 0.01 eV (0.7%). Like atoms' core levels in the perfect cells differ by up to 0.04 eV, and mostly by under 0.01, so a shift of under 0.1 eV means little. Searching 47 defects again, with three times the random moves, found a state that was over 0.1 eV lower at 5 of their 154 stable charges (3%), all in oxides.", "notes": ["Hg's own line isn't given, as this defect is the reference for Hg's other forms in this crystal."], "lines": [{"line": "N 1s", "atom": "N4", "which": "the N whose bonds the defect changes most, or one of several such, which is on or near a site of its own, 2.2 Å from the nearest part of the defect", "neighbours_in_r²SCAN": "3 Ga at 1.89 to 1.90 Å and 1 Hg at 2.23 Å", "Bader_charge_in_r²SCAN_e": -1.53, "against": "the line of N in the perfect crystal", "shift_eV": {"r²SCAN": -1.02, "HSE06": -1.02, "PBEsol": -0.96}, "agreement_between_methods": "The three methods agree on the sign. They span 0.06 eV, or 6% of their mean size.", "parts_in_r²SCAN_eV": {"initial_state": -0.86, "screening": -0.16}, "alignment_and_images_included_in_r²SCAN_eV": -0.32, "reference_sites_in_r²SCAN": [{"neighbours": "4 Ga at 1.95 Å", "Bader_charge_e": -1.61}]}, {"line": "Ga 2p", "atom": "Ga12", "which": "of the Ga at and around the defect, the one with the largest initial-state shift, which is on or near a site of its own, 3.2 Å from the nearest part of the defect", "neighbours_in_r²SCAN": "4 N at 1.89 to 1.96 Å", "Bader_charge_in_r²SCAN_e": 1.62, "against": "the line of Ga in the perfect crystal", "shift_eV": {"r²SCAN": -0.52, "HSE06": -0.52, "PBEsol": -0.5}, "agreement_between_methods": "The three methods agree on the sign. They span 0.02 eV, or 4% of their mean size.", "parts_in_r²SCAN_eV": {"initial_state": -0.5, "screening": -0.02}, "alignment_and_images_included_in_r²SCAN_eV": -0.31, "reference_sites_in_r²SCAN": [{"neighbours": "4 N at 1.95 Å", "Bader_charge_e": 1.61}]}], "structure_in_r²SCAN": {"shape": "One Hg lies on a 4-fold site of Ga, with 4 N at 2.22 to 2.23 Å.", "largest_force_eV_per_Å": 0.02, "triplet_above_the_closed_shell_at_this_structure_and_k_point_eV": 2.88, "nearest_and_most_shifted_atoms": {"columns": "atom, x, y and z (Å from the defect's middle), Bader charge (e), and initial-state shift (eV; Ga 2p and N 1s) from its own site in the perfect crystal, or for one of the defect's own atoms from its reference", "rows": ["Hg1 0.000 0.000 0.000 +0.65 –", "N2 -0.002 -0.002 2.219 -1.52 -0.76", "N3 0.002 2.097 -0.769 -1.53 -0.86", "N4 -1.817 -1.046 -0.771 -1.53 -0.86", "N5 1.818 -1.048 -0.769 -1.53 -0.86", "Ga6 -0.002 1.856 2.598 +1.62 -0.45", "Ga7 1.608 -0.928 2.598 +1.62 -0.45", "Ga8 -1.611 -0.929 2.598 +1.62 -0.45", "Ga9 1.602 2.786 -0.038 +1.62 -0.50", "Ga10 -1.599 2.788 -0.040 +1.62 -0.49", "Ga11 1.614 -2.780 -0.040 +1.62 -0.50", "Ga12 -1.619 -2.778 -0.042 +1.62 -0.50", "Ga13 3.218 -0.010 -0.039 +1.62 -0.50", "Ga14 -3.219 -0.011 -0.041 +1.62 -0.49", "Ga15 1.613 -0.931 -2.651 +1.62 -0.49", "Ga16 0.002 1.864 -2.651 +1.62 -0.49"]}, "primitive_cell_Å": ["3.1839 0.0000 0.0000", "-1.5920 2.7574 0.0000", "0.0000 0.0000 5.1846"], "supercell_matrix": [[3, -1, 1], [-2, -3, 2], [1, -2, -2]], "nearest_image_Å": 12.6}, "run_times": ["r²SCAN relaxation in VASP, with core levels and a triplet's single point (156 atoms): 1,519 s on 16 vCPUs (AMD EPYC).", "r²SCAN relaxation of the perfect cell in VASP, with core levels (156 atoms): 701 s on 16 vCPUs (AMD EPYC).", "r²SCAN single point in VASP, and its Bader charges in critic2, 2 runs (156 atoms): 417 to 605 s each on 16 vCPUs (AMD EPYC).", "r²SCAN single points without a core hole and with each, in VASP, from a semilocal warm-up, 3 runs (156 atoms): 970 to 1,275 s each on 16 vCPUs (AMD EPYC).", "HSE06 single point without a core hole, in VASP, from a semilocal warm-up, 2 runs (156 atoms): 2,362 to 3,015 s each on 16 vCPUs (AMD EPYC, Intel Xeon).", "HSE06 single point with a core hole, in VASP, from a semilocal warm-up, 4 runs (156 atoms): 1,786 to 2,723 s each on 16 vCPUs (AMD EPYC, Intel Xeon).", "PBEsol single points without a core hole and with each, in VASP, from a semilocal warm-up, 3 runs (156 atoms): 486 to 920 s each on 16 vCPUs (AMD EPYC).", "PBEsol single point without a core hole, in VASP, from a semilocal warm-up (156 atoms): 181 s on 16 vCPUs (Intel Xeon)."]}